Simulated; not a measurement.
{"title": "A matched pair for the selective deposition of Mo: MoCl₅, with SiMe₂(nOct)(NMe₂) as the inhibitor, on TiN(100) and on Al₂O₃", "precursor": "MoCl₅ [molybdenum pentachloride]", "inhibitor": "SiMe₂(nOct)(NMe₂) [(dimethylamino)dimethyl(octyl)silane]", "co-reactant": "H₂ [hydrogen]", "series": ["Selective deposition: MoCl₅ [molybdenum pentachloride], after each inhibitor, on two surfaces. The first is bare TiN(100), and the second is amorphous Al₂O₃ with 7.2 OH per nm²"], "method": "Plane-wave PAW DFT, on periodic slabs. Learned potentials quenched any glass and proposed the poses and paths, and r²SCAN+rVV10 refined the lowest, so it gives the structures, bond lengths and charges. The other functionals' energies are single points on those structures, with hybrids only where the slab has a gap. A lower pose or path may exist, and only a few sorts of first reaction were searched. On a layer those were up to three sorts at what is left of the surface, and one attack on the inhibitor.", "known_errors": "Such calculations failed our test of whether they predict a measured selectivity. A kinetic rule, which we fixed beforehand, turned their energies into a call of growth on one surface, on the other, or with no selectivity. It was right for 22 of 50 published cases (44%), where always saying “no selectivity” is right for 25. Of the 25 selective cases it got 6 and had 3 backwards, and it called 9 of the other 25 selective. Where all the functionals agreed it was right for 19 of 38. On 24 further cases it got 11, as does that same guess. This tests the slabs, the energies and that rule together, and says nothing of any one energy's accuracy. The simpler comparisons of rates that are given here weren't tested themselves, and neither they nor the methods' agreement should be read as a forecast of whether or where a film grows. Each surface is one small, ideal patch, which is taken to stay as it is. A rate is that of the most reactive site that was found, however scarce, so a face with few such sites can seem as reactive as one with many. Steps, grain boundaries, dirt, later reactions, the precursor's decomposition in the gas and the growth of nuclei are left out, so a ratio of first steps' rates isn't a film's selectivity. This method's transition states missed our check against measurements: r²SCAN+rVV10 put 18 of 19, mostly of small molecules on silicon and metals, lower against the gas than experiments do, and was off by 0.38 eV on average (76% of their mean size, or 3.7 decades in a rate at 250 °C), and rev-vdW-DF2 by 0.30 eV (59%). A second check judged r²SCAN+rVV10's mean errors by pass marks that we fixed beforehand. Its measurements are mostly of small molecules, and its desorptions mostly of weakly bound ones, near 200 K. The 55 free-energy barriers to desorption from metals were 22% off, mostly too high, which passes, but is no better than guessing one value for all (rev-vdW-DF2 was 30% off, mostly too low, and misses). Without Au and Ag r²SCAN+rVV10's error is 32%, which would miss. The 31 on bare oxides and graphite were 18% off, which passes (rev-vdW-DF2 was 29% off, and misses). The 20 prefactors of desorption were 1.5 decades off, mostly too high, which only just passes, but is no better than guessing one value for all. The 16 free-energy barriers to a first reaction on metals were 26% off, mostly too low, which misses (rev-vdW-DF2 was 26% off, mostly too low, and misses). The 14 free-energy barriers to a layer's decomposition on metals were 51% off, mostly too high, which misses, and is no better than guessing one value for all (rev-vdW-DF2 was 50% off, and misses). The worst was four times too high, in a perfect layer that left its fragments no free site, and 3 more layers gave no value. The 10 chances that a precursor reacts at a collision were 4.2 decades off, too high in 8, which misses, and is no better than guessing one value for all (rev-vdW-DF2 was 4.0 decades off, too high in 8, and misses). About half of those references are our estimates from the dose that saturates a face, whereas the calculation is for its best site. The 12 chances that H₂ or CH₄ reacts at a collision with a metal were 1.6 decades off, too high in 12, which passes (rev-vdW-DF2 was 1.0 decades off, too high in 10, and passes). The 43 full layers' densities were 27% off, which misses. On metals the outcome was right for 42 of 43 molecules that react on heating, and 18 of 27 that leave whole, which misses. Another 5 of its slowest cases hadn't ended. No rate was checked for a precursor of Mo, Ru or Hf, on a native oxide, or for any precursor on a layer. The Al₂O₃ slab isn't in its lowest form. The values here count from the slab as it was prepared, unless they say otherwise.", "definitions": "Energies are electronic ones, in eV, with no zero-point term. A binding energy, a top and a reaction energy count from the surface and the molecule apart, and are negative where they lie lower. A reaction's top is its highest saddle, or what stands in for one, and its products may lie higher still. Its barrier is that top above the whole molecule's bound state, as it's given. No barrier was searched between that state and the gas or a path's start, so the desorption barrier is taken as the binding's size. A reaction's values are those of the site where its path was followed, and its product may lie lower at another. A table of the fastest reaction's rates takes each method's own fastest at each temperature. But on a layer each reaction's way in from the gas was followed too, and gives the top where it's the harder step. A layer's loss counts from the intact layer, with any co-reactant apart. It's that of one of the better-held molecules, so a weaker one may go sooner, and the last ones later. A method that has no value for it is given r²SCAN+rVV10's in the fates. Those and the uptakes are a freshly dosed layer's, before any co-reactant. A star marks what is bound to the surface, and ·H a molecule or ligand that has taken up a hydrogen.", "rates": {"about": "Rates are by transition-state theory, from each named method's energies on r²SCAN+rVV10's structures, with a value for each temperature. The spread is the range of the methods' logarithms. rev-vdW-DF2 and optB88-vdW are close kin, so their agreement shows little. Gases are ideal, with their translation, rigid rotation, symmetry number and spin. Calculated vibrations are r²SCAN+rVV10's harmonic ones, of the whole molecule and of the surface's light atoms that it engages. A small imaginary one counts as real, and any under 50 cm⁻¹ is raised to that. Vibrations from the clean face are r²SCAN+rVV10's harmonic ones for the same sort of state without the inhibitor, so they leave out any entropy that crowding takes. Estimated vibrations come from a rule of ours, which turns a gas's rigid motions into soft vibrations and is fitted to calculated ones, so their prefactors are only typical ones. On 919 calculated states, most of them outside that fit, it misses the free energy's thermal part by 12% on average (about 13-fold in a rate at 280 °C), and by far more with bulky ligands, so it's shifted to match a like calculated state where there is one. Every site is taken to cover 0.2 nm², to match the calculated one, to ignore its neighbours and to trap each molecule that strikes it while it's empty. Desorption follows from that by detailed balance. “At once” marks a constant over kT/h, about 10¹³ s⁻¹, where this theory fails and no spread is given. A reaction's rate is how fast an unreacted site is converted for good, if that were its only reaction. A product can fall back until its by-product leaves, or until a further step uses it up, which is assumed to take a second. Only the time that a site spends unreacted is counted, so a rate can exceed that step's. A layer's group that leaves as a molecule counts as lost only once it's in the gas. An H atom that splits off an arriving molecule on a metal is assumed not to return. The rate includes the wait for a molecule, so it can't exceed the collisions, and methods that all reach that limit may still differ on the barrier. Tunnelling, other conformers and a weakly bound molecule's free gliding are left out, so the spread isn't the whole error. These are single steps on an ideal face, and not rates of growth.", "celsius": [250, 400, 550], "pressures_Pa": {"precursor": 10, "inhibitor": 100, "co-reactant": 100}}, "surfaces": {"TiN(100)": {"is": "bare TiN(100)", "work_function_eV": {"r²SCAN+rVV10": 2.79}}, "Al₂O₃": {"is": "amorphous Al₂O₃ with 7.2 OH per nm²", "note": "This is one patch of 1.1 nm² of one glass, whose sites differ from each other and from other patches'.", "its_form_here": "These are the values of another form of the surface, 0.15 eV below the prepared one in r²SCAN+rVV10, to which it relaxed once a molecule was taken off.", "slab's_band_edges_from_the_vacuum_eV": {"r²SCAN+rVV10": {"highest_filled": -6.02, "lowest_empty": -1.62}, "HSE06-D3(BJ)": {"highest_filled": -6.81, "lowest_empty": -1.44}}}}, "precursor_on_the_clean_surfaces": {"TiN(100)": {"cell": "1.16 nm², 104 atoms before the gas, 3×3 k-points and 510 eV", "whole_molecule": {"held_by": "4 bonds between its Cl and the face's Ti and 1 bond between its Mo and the face's N", "shortest_distances_Å": {"its Cl to the face's Ti": 2.42, "its Mo to the face's N": 2.23}, "its_most_stretched_bond": "Mo–Cl, by 10%", "bader_charge_of_the_bound_molecule_e": -1.43, "binding_energy_eV": {"r²SCAN+rVV10": -6.57, "rev-vdW-DF2": -5.69, "optB88-vdW": -5.89, "spread": "0.88 eV (13%)"}, "vibrations": "calculated", "desorption": {"log10_rate_constant_per_second": {"r²SCAN+rVV10": [-43.1, -29.3, -20.5], "rev-vdW-DF2": [-34.6, -22.7, -15.1], "optB88-vdW": [-36.6, -24.2, -16.4], "spread": [8.5, 6.6, 5.4]}}}}}, "inhibitor_on_the_clean_surfaces": {"TiN(100)": {"cell": "1.78 nm², 160 atoms before the gas, 3×3 k-points and 510 eV", "doubts": ["Some of these results are doubtful; see the notes after them."], "whole_molecule": {"held_by": "1 bond between its N and the face's Ti", "shortest_distances_Å": {"its N to the face's Ti": 2.55}, "its_most_stretched_bond": "Si–N, by 4%", "bader_charge_of_the_bound_molecule_e": -0.13, "binding_energy_eV": {"r²SCAN+rVV10": -1.89, "rev-vdW-DF2": -1.55, "optB88-vdW": -1.92, "spread": "0.37 eV (20%)"}, "vibrations": "calculated", "desorption": {"log10_rate_constant_per_second": {"r²SCAN+rVV10": [3.9, 7.8, 10.3], "rev-vdW-DF2": [7.2, 10.4, 12.3], "optB88-vdW": [3.7, 7.6, 10.1], "spread": [3.5, 2.8, 2.2]}}}, "other_reactions": [{"equation": "SiMe₂(nOct)(NMe₂) → C₁₂H₂₈NSi* + H*, by C–H scission, with the H going to the face's N", "doubts": ["Some of these results are doubtful; see the notes after them."], "r²SCAN+rVV10": {"reaction_energy_eV": -0.81}, "notes_on_the_results": {"doubts": ["At 400 °C its product mostly falls back.", "On its path the molecule comes near its periodic image, so the values include that contact."]}}, {"equation": "SiMe₂(nOct)(NMe₂) → SiMe₂(nOct)* + NMe₂* (one of its paths)", "doubts": ["Some of these results are doubtful; see the notes after them."], "r²SCAN+rVV10": {"reaction_energy_eV": -1.13}, "notes_on_the_results": {"doubts": ["At 400 °C its product mostly falls back.", "Its reaction energy is that of a lower form of the product, to which no way was calculated."]}}, {"equation": "SiMe₂(nOct)(NMe₂) → SiMe₂(nOct)* + NMe₂* (one of its paths)", "doubts": ["Some of these results are doubtful; see the notes after them."], "r²SCAN+rVV10": {"reaction_energy_eV": -1.39}, "notes_on_the_results": {"doubts": ["At 400 °C its product mostly falls back.", "On its path the molecule comes near its periodic image, so the values include that contact."]}}], "notes_on_the_results": {"doubts": ["The bound molecule comes within 2.4 Å of its periodic image, so its energy includes that contact."]}}, "Al₂O₃": {"cell": "2.22 nm², 222 atoms before the gas, 1×1 k-points and 540 eV", "doubts": ["Some of these results are doubtful; see the notes after them."], "whole_molecule": {"held_by": "1 bond between its N and the face's Al", "shortest_distances_Å": {"its N to the face's Al": 2.11}, "its_most_stretched_bond": "Si–N, by 6%", "bader_charge_of_the_bound_molecule_e": 0.02, "binding_energy_eV": {"r²SCAN+rVV10": -1.76, "rev-vdW-DF2": -1.51, "optB88-vdW": -2.0, "HSE06-D3(BJ)": -1.79, "ωB97M-V": -1.96, "spread": "0.49 eV (28%)"}, "vibrations": "calculated", "desorption": {"log10_rate_constant_per_second": {"r²SCAN+rVV10": [7.2, 10.6, 12.7], "rev-vdW-DF2": [9.6, 12.5, "at once"], "optB88-vdW": [4.9, 8.8, 11.3], "HSE06-D3(BJ)": [6.9, 10.4, 12.6], "ωB97M-V": [5.3, 9.1, 11.5], "spread": [4.7, 3.7, null]}}}, "other_reactions": [{"equation": "SiMe₂(nOct)(NMe₂) → SiMe₂(nOct)* + NMe₂*", "r²SCAN+rVV10": {"reaction_energy_eV": -0.72}, "notes_on_the_results": {"doubts": ["At 400 °C its product mostly falls back.", "A path with a saddle 0.25 eV lower was passed over, for its poorer product or its other stages."]}}], "notes_on_the_results": {"doubts": ["The bound molecule comes within 2.6 Å of its periodic image, so its energy includes that contact."]}}}, "inhibitor_layers": {"TiN(100)": {"form": "a layer of SiC₁₂H₂₈N from SiMe₂(nOct)(NMe₂), held by C–Ti and N–Ti bonds (SiMe₂(nOct)(NMe₂) → SiC₁₂H₂₈N* + ½ H₂)", "molecules_in_the_cell": 2, "molecules_per_nm2": 1.1, "height_Å": 5.7, "bonds_to_the_face": {"C–Ti": {"for_each_molecule": 1.0, "mean_Å": 2.25}, "N–Ti": {"for_each_molecule": 1.0, "mean_Å": 2.41}}, "share_of_the_face_hidden_from_above": 0.84, "widest_opening_from_above_Å": 2.3, "widest_opening_with_one_missing_Å": 7.2, "loss_by_heat": {"equation": "C₁₂H₂₈NSi* → CH₃* + C₁₁H₂₅NSi*", "doubts": ["Only the scission of one of each molecule's Si–C bonds was searched. Its other bonds may part far sooner.", "Some of these results are doubtful; see the notes after them."], "top_eV": {"r²SCAN+rVV10": 1.92, "rev-vdW-DF2": 1.97, "optB88-vdW": 1.91, "spread": "0.06 eV (3%)"}, "reaction_energy_eV": {"r²SCAN+rVV10": 1.86, "rev-vdW-DF2": 1.92, "optB88-vdW": 1.86, "spread": "0.06 eV (3%)"}, "vibrations": "calculated and estimated", "log10_rate_of_crossing_its_top_per_molecule_per_second": {"r²SCAN+rVV10": [-5.2, -1.1, 1.4], "rev-vdW-DF2": [-5.8, -1.6, 1.1], "optB88-vdW": [-5.2, -1.1, 1.5], "spread": [0.6, 0.5, 0.4]}, "notes_on_the_results": {"doubts": ["By r²SCAN+rVV10 at 400 °C its product mostly falls back, so its rate of crossing is an upper limit on its decomposing by this path.", "A stretch of its way has no located saddle, and a higher one may lie there.", "Its saddle is very loose, or another motion's.", "In C₁₂H₂₈NSi* → CH₃* + C₁₁H₂₅NSi* nothing was followed to the gas. Its products lie where the path ended, which may be far above their lowest places. So the molecule may decompose nearly as fast as it crosses that top."]}}, "loss_by_H₂": {"equation": "C₁₂H₂₈NSi* + H₂ → SiMe₂(nOct)(NMe₂) + H*", "doubts": ["Some of these results are doubtful; see the notes after them."], "top_eV": {"r²SCAN+rVV10": 0.57, "rev-vdW-DF2": 0.64, "optB88-vdW": 0.68, "spread": "0.11 eV (19%)"}, "reaction_energy_with_the_by_product_in_the_gas_eV": {"r²SCAN+rVV10": 1.63, "rev-vdW-DF2": 1.45, "optB88-vdW": 1.89, "spread": "0.44 eV (27%)"}, "vibrations": "calculated", "log10_rate_per_molecule_per_second": {"r²SCAN+rVV10": [-5.3, -1.9, -0.7], "rev-vdW-DF2": [-3.8, -2.1, -1.2], "optB88-vdW": [-7.7, -3.6, -1.5], "spread": [3.9, 1.7, 0.8]}, "notes_on_the_results": {"doubts": ["On its path the molecule comes near its periodic image, so the values include that contact."]}}}, "Al₂O₃": {"form": "a layer of SiC₁₀H₂₃ from SiMe₂(nOct)(NMe₂), held by Si–O bonds, in place of some of the face's H (SiMe₂(nOct)(NMe₂) + H* → SiC₁₀H₂₃* + C₂H₇N)", "molecules_in_the_cell": 3, "molecules_per_nm2": 2.7, "height_Å": 8.6, "bonds_to_the_face": {"Si–O": {"for_each_molecule": 1.0, "mean_Å": 1.63}}, "share_of_the_face_hidden_from_above": 1.0, "widest_opening_from_above_Å": 0.2, "widest_opening_with_one_missing_Å": 1.2, "face's_protons_left_in_the_cell": {"O–H": 5}, "loss_by_heat": {"equation": "C₁₀H₂₃OSi* + H* → C₁₀H₂₄OSi", "doubts": ["Some of these results are doubtful; see the notes after them."], "top_eV": {"r²SCAN+rVV10": 0.39, "rev-vdW-DF2": 0.32, "optB88-vdW": 0.34, "HSE06-D3(BJ)": 0.4, "ωB97M-V": 0.48, "spread": "0.16 eV (41%)"}, "note": "In r²SCAN+rVV10 its top is crossed far faster than this, and the rate is set by the escape of what leaves.", "reaction_energy_with_the_by_product_adsorbed_eV": {"r²SCAN+rVV10": 0.27, "rev-vdW-DF2": 0.19, "optB88-vdW": 0.19, "HSE06-D3(BJ)": 0.27, "ωB97M-V": 0.27, "spread": "0.08 eV (30%)"}, "reaction_energy_with_the_by_product_in_the_gas_eV": {"r²SCAN+rVV10": 1.93, "rev-vdW-DF2": 1.68, "optB88-vdW": 2.31, "HSE06-D3(BJ)": 2.07, "ωB97M-V": 2.17, "spread": "0.63 eV (33%)"}, "vibrations": "calculated", "log10_rate_per_molecule_per_second": {"r²SCAN+rVV10": [3.6, 7.4, 9.8], "rev-vdW-DF2": [5.9, 9.3, 11.2], "optB88-vdW": [-0.1, 4.6, 7.5], "HSE06-D3(BJ)": [2.3, 6.4, 9.0], "ωB97M-V": [1.3, 5.7, 8.4], "spread": [6.0, 4.7, 3.7]}, "notes_on_the_results": {"doubts": ["On its path the molecule comes near its periodic image, so the values include that contact.", "The layer is crowded, in that its weakest molecule gains 0.5 eV less than a lone one in r²SCAN+rVV10. Any one molecule's loss can relieve that, so a fast loss may only thin the layer."]}}, "loss_by_H₂": {"equation": "C₁₀H₂₃OSi* + H₂ → C₁₀H₂₄OSi + H*", "doubts": ["Some of these results are doubtful; see the notes after them."], "top_eV": {"r²SCAN+rVV10": 1.65, "rev-vdW-DF2": 1.65, "optB88-vdW": 1.71, "HSE06-D3(BJ)": 1.63, "ωB97M-V": 1.73, "spread": "0.10 eV (6%)"}, "reaction_energy_with_the_by_product_in_the_gas_eV": {"r²SCAN+rVV10": 2.58, "rev-vdW-DF2": 2.35, "optB88-vdW": 3.04, "HSE06-D3(BJ)": 2.54, "ωB97M-V": 2.8, "spread": "0.69 eV (27%)"}, "vibrations": "calculated", "log10_rate_per_molecule_per_second": {"r²SCAN+rVV10": [-13.4, -9.2, -6.9], "rev-vdW-DF2": [-12.9, -9.2, -6.9], "optB88-vdW": [-17.7, -11.1, -7.4], "HSE06-D3(BJ)": [-13.0, -9.0, -6.7], "ωB97M-V": [-15.3, -9.9, -7.4], "spread": [4.8, 2.1, 0.7]}, "notes_on_the_results": {"doubts": ["On its path the molecule comes near its periodic image, so the values include that contact.", "This is of H₂'s binding. One of the face's protons moved to, or well towards, another atom under the bound molecule. The binding includes that, and no barrier to it was searched for.", "The layer is crowded, in that its weakest molecule gains 0.5 eV less than a lone one in r²SCAN+rVV10. Any one molecule's loss can relieve that, so a fast loss may only thin the layer."]}}}}, "precursor_on_a_full_layer": {"TiN(100)": "It wasn't calculated, since this layer isn't shown to stay at any of these temperatures, by any of the methods."}, "precursor_on_a_layer_with_one_molecule_missing": {"TiN(100)": "It wasn't calculated, since this layer isn't shown to stay at any of these temperatures, by any of the methods.", "Al₂O₃": {"note": "These take the layer as given, though r²SCAN+rVV10 doesn't show it to stay at 250 or 400 or 550 °C.", "cell": "1.11 nm², with 177 atoms in the slab and its layer, 1×1 k-points and a cutoff of 540 eV", "doubts": ["Some of these results are doubtful; see the notes after them."], "whole_molecule": {"held_by": "hydrogen bonding of its Cl to the face's H", "shortest_distances_Å": {"its Cl to the face's H": 2.26}, "height_of_its_Mo_above_the_undisturbed_layer's_highest_heavy_atom_Å": -2.4, "bader_charge_of_the_bound_molecule_e": -0.07, "binding_energy_eV": {"r²SCAN+rVV10": -0.87, "rev-vdW-DF2": -0.75, "optB88-vdW": -0.99, "HSE06-D3(BJ)": -1.0, "spread": "0.25 eV (29%)"}, "vibrations": "estimated", "desorption": {"log10_rate_constant_per_second": {"r²SCAN+rVV10": [9.6, 11.1, 12.1], "rev-vdW-DF2": [10.7, 12.0, 12.8], "optB88-vdW": [8.4, 10.2, 11.4], "HSE06-D3(BJ)": [8.3, 10.2, 11.3], "spread": [2.4, 1.8, 1.5]}}}, "log10_rate_of_the_fastest_reaction_per_site_per_second": {"r²SCAN+rVV10": [-0.6, -0.9, -1.0], "rev-vdW-DF2": [-3.1, -2.8, -2.6], "optB88-vdW": [-0.4, -0.7, -0.9], "HSE06-D3(BJ)": [0.1, -0.3, -0.5], "spread": [3.2, 2.5, 2.1]}, "other_reactions": [{"equation": "O–[C₁₀H₂₃Si]* + MoCl₅ → O–MoCl₄* + [C₁₀H₂₃Si]Cl, where the inhibitor's group is in square brackets", "doubts": ["Some of these results are doubtful; see the notes after them."], "r²SCAN+rVV10": {"top_eV": 0.15, "reaction_energy_with_the_by_product_in_the_gas_eV": -0.5}, "notes_on_the_results": {"doubts": ["Its saddle wasn't followed down to the reactants and the products.", "Other bonds changed too, or an inhibitor was pushed up, and the energies include that."]}}], "notes_on_the_results": {"doubts": ["The whole precursor also has a lower state between the inhibitors. The rates don't wait in it, and so may be too high where it's cool.", "D3's coefficients for Mo switch near these structures, by a step of about 0.09 eV for each such atom, so HSE06-D3(BJ)'s values are less sure."]}}}, "run_times": {"about": "Measured hours of all the calculations that this pair draws on, most of which other records share. A card is a GPU.", "programs": ["dft", "dft", "PET-MAD-S 1.6.0", "dft-python", "simple-dftd3 1.7"], "r²SCAN+rVV10": {"core_hours": 5186.6}, "rev-vdW-DF2": {"core_hours": 245.98}, "optB88-vdW": {"core_hours": 332.72}, "HSE06-D3(BJ)": {"core_hours": 105.57, "card_hours": 0.08}, "ωB97M-V": {"core_hours": 353.36, "card_hours": 0.04}, "searches, and other runs": {"core_hours": 1150.28, "card_hours": 0.33}}}